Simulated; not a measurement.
{"formula": "RbNaMnCl6", "space_group": "P312", "property": "orbital make-up of the electronic states", "method": {"name": "r²SCAN+U+rVV10 (U = 1.7 eV on Mn), with Löwdin's projections of the states", "program": "our DFT code", "known_error": "In our tests on eleven compounds of Cr to Ni, VASP's U, which acts on other orbitals than our DFT code's, gave the d states 1 to 9 points more of the valence edge, in one made the lowest empty state another band's, and moved the d states' centre up by up to 0.4 eV and the anion's p down by up to 0.6 in the five where those were compared, while another choice of orbitals often changes a share by 10 to 60% of itself."}, "notes": ["Our DFT code projects the states on free atoms' orbitals, made orthogonal by Löwdin's method, and our own script averages over energy, so counts and shares are approximate.", "A shell's centre is the mean energy of the middle 80% of its filled states, over all its element's atoms, and its marks are the means around their 10% and 90% points. Its count includes its share of the bonds, so a formally empty shell has one too.", "Energies are from the valence-band top, and states are counted down to −12 eV, or −17 for Rb 4p and Cl 3p. A shell may have gaps between its marks, so its centre is a mean and needn't be a level. Weight in a distant band can pull a mark far out, and the centre too.", "The U lowers the filled states of the shell that it acts on and raises the empty ones, so these figures depend on its size.", "The shares of the highest filled and the lowest empty state are means over any states that are degenerate with them. Those within 0.3 eV can differ, since a flatter band nearby can outweigh that state.", "The rest of the states lies in shells that aren't named, such as most elements' outer s, or in no orbital, as between the atoms. Most metals' empty p shells aren't projected on, so their neighbours' counts and shares take in part of that weight.", "These states are calculated without spin–orbit coupling, which would split Rb 4p.", "The remaining notes are on the crystal's structure and ground state.", "In our tests on five chlorides and bromides, the gap in r²SCAN with a U was up to 1.5 eV too narrow.", "r²SCAN+U+rVV10 can choose the wrong magnetic order, or give one to a crystal that really has none."], "caution": "The crystal's structure or ground state is in some doubt; see the notes after the results.", "values": {"filled_shells": {"Rb 4p": {"electrons_per_atom": 6.0, "centre_eV": -8.51, "lower_mark_eV": -8.5, "upper_mark_eV": -8.5}, "Mn 3d": {"electrons_per_atom": 5.0, "centre_eV": -3.74, "lower_mark_eV": -4.4, "upper_mark_eV": -1.7}, "Cl 3p": {"electrons_per_atom": 5.5, "centre_eV": -1.3, "lower_mark_eV": -3.1, "upper_mark_eV": -0.1}}, "shares_within_0.3_eV_of_the_valence_band_top_percent": {"Cl 3p": 99, "the rest": 1}, "shares_within_0.3_eV_of_the_conduction_band_bottom_percent": {"Cl 3p": 61, "Mn 3d": 36, "the rest": 3}, "shares_of_the_highest_filled_state_percent": {"Cl 3p": 99}, "shares_of_the_lowest_empty_state_percent": {"Cl 3p": 60, "Mn 3d": 37, "the rest": 4}, "other_spins_edge_below_the_valence_band_top_eV": 0.0, "other_spins_edge_above_the_conduction_band_bottom_eV": 1.73, "top_and_bottom_have_opposite_spins": false}, "structure": {"cell": {"a": 6.685, "c": 6.805}, "sites": [["Rb", "1a", 0, 0, 0], ["Na", "1d", "1/3", "2/3", 0.5], ["Mn", "1f", "2/3", "1/3", 0.5], ["Cl", "6l", 0.3932, 0.0498, 0.6965]], "relaxed_in": "r²SCAN+U+rVV10 (U = 1.7 eV on Mn)", "starting_structure": "a calculated one from the Alexandria database"}, "ground_state": {"method": "r²SCAN+U+rVV10", "program": "our DFT code", "energy_above_hull_meV_per_atom": 81, "magnetic_order": "ferromagnetic", "kind_of_order_is_decided_in_this_method": false}, "notes_on_the_results": {"notes": ["The highest energy at which Rb 4p holds most of the states is −8.45 eV, and the next band begins 4.05 eV above that.", "The remaining notes are on the crystal's structure and ground state.", "The magnetic order is undecided, since the lowest states are too close to rank with confidence."]}, "run_times": {"this_property": ["Our DFT code, r²SCAN+U+rVV10 single point with density of states (9 atoms, 100 k-points, 800-point k-mesh for the density of states, spin-polarised): 56 s on 16 vCPUs (Intel Xeon)."]}}